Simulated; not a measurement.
{"formula": "Ag2Al2Te3S", "space_group": "C2", "property": "point defect", "of": {"defect": "Si on Al's site"}, "method": {"name": "r²SCAN+rVV10 supercell at one k-point, searched from several starting structures in PBEsol, corrected for its size, and set against HSE06's band edges", "program": "VASP 6.6.1, with our DFT code for the band edges and the permittivity, and pydefect 0.10.1 for the correction", "known_error": "Twenty donors' levels were 0.15 eV from measured ones on average, but the seven deeper than 0.1 eV were 0.4 off and the worst 1.4; formation energies were 0.5 eV off for Schottky and Frenkel pairs, nearly all in halides, and a like calculation of neutral oxygen vacancies was 0.8 eV off."}, "notes": ["Charges from +1 to −1 were calculated, in a supercell of 48 atoms whose images lie 11.5 Å apart. There, at one mean-value k-point, away from Γ, VASP relaxed twelve defect structures with PBEsol, and then, with r²SCAN+rVV10, the best at each charge that the defect held. A relaxation stops, often at its first step in the second functional, once it is predicted to gain under 4 meV more in the first or 8 meV in the second, and that gain is counted. One that runs out of steps may have up to 50 meV left. The size correction (after Kumagai and Oba) uses a static permittivity of 8.9 to 9.5 by axis.", "Only the nearest neighbours are listed, so longer bonds may be left out.", "The remaining notes are on the crystal's structure and ground state.", "r²SCAN+rVV10 puts Cu's and Ag's filled d levels too high, so such a compound's gap is typically 0.6 to 1.1 eV too narrow, and can close."], "caution": "Some of these results are doubtful; see the notes after them.", "structure": {"cell": {"a": 12.931, "b": 6.252, "c": 6.12, "beta": 116.75}, "sites": [["Ag", "4c", 0.1121, 0, 0.8313], ["Al", "4c", 0.1183, 0.4647, 0.3849], ["Te", "2a", 0, 0.7032, 0], ["Te", "4c", 0.2476, 0.2207, 0.2635], ["S", "2b", 0, 0.2751, 0.5]], "relaxed_in": "r²SCAN+rVV10", "starting_structure": "a calculated one, made by putting other elements into a structure from the Materials Project or the Crystallography Open Database and relaxing it with the learned potential PET-OMat"}, "values": {"host_band_gap_eV": 2.15, "stable_charges": [1, -1], "transition_levels": [{"charges": "+1/-1", "above_valence_band_eV": 1.54, "below_conduction_band_eV": 0.62}], "formation_energy_with_fermi_level_at_valence_band_top_eV": {"+1": -0.27, "0": 1.39, "-1": 2.81}, "formation_energy_with_fermi_level_in_mid_gap_eV": 0.81, "growth_for_these_energies": {"favours_the_defect": "most", "chemical_potentials_from_elements_at_0_K_eV": {"Si": 0.0, "Al": -1.23}, "in_equilibrium_with": ["the phases into which the crystal would decompose, in its place", "solid Ag₂Te from the Materials Project", "solid AgAlTe₂ from the Materials Project", "solid Si₂Te₃ from our own calculations"]}, "capture_of_a_carrier": {"charge_before": -1, "captures": "hole", "zero_phonon_line_eV": 1.41, "relaxation_energy_eV": 0.6, "mean_phonon_energy_meV": null, "huang_rhys_factor": null, "classical_barrier_to_nonradiative_capture_eV": null, "emission_peak_if_radiative_eV": 0.81, "emission_width_at_300_K_eV": 0.42}}, "ground_state": {"method": "r²SCAN+rVV10", "program": "our DFT code", "energy_above_hull_meV_per_atom": 37, "magnetic_order": "none"}, "notes_on_the_results": {"notes": ["Aligned by the mean electrostatic potential, HSE06's valence-band top lies 0.35 eV below r²SCAN+rVV10's, and its conduction-band bottom 0.12 eV above r²SCAN+rVV10's, whose gap is 1.69 eV with the supercell's settings. These values leave out spin–orbit coupling, which narrows the ground state's gap by 0.09 eV. Unless it is said below, a deep level stays put while those edges move, so its depth changes by that edge's shift.", "The level (+1/−1) takes more than one electron at once (negative U), and there the charge 0 lies 0.12 eV higher.", "At a charge of +1, it has 1 S at 2.19 Å and 3 Te at 2.55 Å, where Al had 1 S at 2.28 Å and 3 Te at 2.61 Å. At a charge of −1, it has 1 S at 2.34 Å, 2 Te at 2.71 Å and 1 Ag at 2.75 Å, where Al had 1 S at 2.28 Å and 3 Te at 2.61 Å (of which 1 Te is now 4.11 Å away), and lies 1.8 Å off the site.", "These energies put the crystal 37 meV per atom above its competing phases of other formulas, so it is taken as level with them, which narrows the chemical potentials' range or fixes them.", "At a charge of −1 the defect can capture a hole from the valence-band top, which frees 1.41 eV. The atoms then rearrange, by 12.3 amu^½ Å in mass-weighted distance, and give 0.60 eV to phonons, so the emission peaks at 0.81 eV. Of that relaxation, 0.05 eV is the correction for the cell's size, mostly for the ions' polarisation beyond it. The motion and its forces are only those within the cell. An atom moves by 1.5 Å or more, so that distance is too long if a like site lies nearer. By the forces that set off that motion, the phonons' mean energy is 14 meV, and so the Huang–Rhys factor is 42. That makes the band 0.22 eV wide at half its height in the cold, and 0.42 eV at 300 K. The two states' parabolas cross 0.27 eV up, which is the classical barrier to capture without light. Any error in HSE06's gap passes into these energies. This capture is at the level (0/−1), 1.41 eV above the valence-band top and 0.74 eV below the conduction-band bottom. That isn't among the levels above, since the state at a charge of 0 misses being stable by 0.12 eV where it comes nearest. In that state, with one unpaired electron and 69% of the atoms' spin on one Si, one S and two Te, it has 1 S at 2.34 Å and 3 Te at 2.64 Å, where Al had 1 S at 2.28 Å and 3 Te at 2.61 Å. One pair of parabolas doesn't describe so long a move, so the phonons' energy, the Huang–Rhys factor and the barrier can't be trusted. In our tests in GaN, this method's emission peaks were 0.15 to 0.9 eV too low.", "These further numbers aren't settled. At a charge of 0 the search for a trapped electron found one that is bound by 0.64 eV, but only 23% of it lies on its leading atom. The distortion that traps the electron costs 0.43 eV, so that its light would peak at 1.09 eV.", "With the Fermi level less than 0.27 eV above the valence-band top its energy is below zero, so it would form until it had pushed the Fermi level back."]}, "run_times": {"this_property": ["Our DFT code, r²SCAN single point, 2 runs (8 atoms): 8 s (48 k-points) and 11 s (180 k-points) on 4 vCPUs.", "Our DFT code, r²SCAN single point with band energies, 3 runs (8 atoms): from 8 s (48 k-points, bands at 5 k-points) to 20 s (48 k-points, bands at 106 k-points) on 4 vCPUs, summing to 36 s.", "Our DFT code, HSE06 single point with band energies (8 atoms, 50 k-points, bands at 4 k-points): 2.2 min on 16 vCPUs (AMD EPYC).", "Our DFT code, r²SCAN DFPT Γ-point phonons, permittivity and Born charges with their ground state (8 atoms, 72 k-points, further k-points of its own for the field's response): 76 s on 16 vCPUs (Intel Xeon).", "pydefect, finite-size charge corrections, 18 runs: 2 to 3 s each on 4 vCPUs (AMD EPYC), summing to 48 s.", "Its runs, timed or not, include those on the perfect crystal, and any on an element, but not those behind its hull of competing phases."]}}